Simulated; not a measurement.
{"conductor": "TiAl (L10)", "space_group": "P4/mmm", "grain_boundary": "asymmetric 75° boundary (1 -4 2)/(-1 0 6)", "series": ["Asymmetric high-angle grain boundaries in TiAl (L10)"], "method_of_the_energies": "Plane-wave PAW DFT in our DFT code, at 0 K, without vibrations or spin–orbit coupling. The periodic cell has 288 atoms, and two boundaries about 16 Å apart, which an inversion makes alike. r²SCAN relaxed its atoms (to 0.015 eV/Å, on a coarser mesh, and without the program's test for saddles) and its third vector. The energies are single points on a mesh of 16 k-points in the whole zone, in a single layer along the normal, with a Gaussian smearing of 0.15 eV extrapolated to none, and with the search for lower electronic states on. Those in PBEsol and RPBE are on r²SCAN's structures, scaled evenly to each method's own bulk volume. The plane waves fade out smoothly around 450 eV in r²SCAN, 450 eV in PBEsol and 450 eV in RPBE. The boundary's energy is the excess over the perfect crystal, strained as each grain is, on the same k-points in the plane, so that much of their error cancels.", "method_of_the_resistance": "Landauer transmission at zero bias between two semi-infinite perfect crystals, from plane-wave PAW DFT in our DFT code, in r²SCAN, PBEsol and LAK (the meta-GGA of Lebeda, Aschebrock and Kümmel), all on one structure. The junction's potential comes from a slab of 423 atoms, with about 15 Å or more of each crystal, k-points that span 38 Å or more, a Gaussian smearing of 0.1 eV and no search for lower electronic states. Each crystal's potential comes from a bulk run of its own. The plane waves fade out smoothly around 360 eV in r²SCAN, 330 eV in PBEsol and 570 eV in LAK. The conductance per area, G, is averaged over the electrons' energies at 300 K, with the atoms at rest, and is summed over 38 inequivalent k-points in r²SCAN, on a fixed mesh of 12×6. With G₁ and G₂ the perfect crystals' ballistic conductances, the specific resistance is 1/G − (1/G₁ + 1/G₂)/2, a formula that takes the arriving electrons' directions to be randomised. 1 fΩ m² is 10⁻¹⁵ Ω m². The junction is one boundary of the periodic cell, cut midway to the next on each side, and not relaxed again. The program's second, refined self-consistent run was left out.", "structure_found_by": "Learned potentials only proposed the structures. 4 independent searches, and one more from their best, made 11,252 trials on the learned NEP89 and PET-MAD-XS, many with annealing, that varied the grains' slide and the boundary's number of atoms, and exchanged unlike atoms, at the crystal's own composition. The learned PET-MAD ranked the best, and another learned potential annealed the lowest again. r²SCAN relaxed 20 candidates, and this is the lowest that ended soundly, as the relaxation's mesh ranked them. No larger repeat was tried, and the search kept the boundary to a layer about 10 Å thick.", "tests": "These tests began from our usual meshes, which have a single layer of k-points along the normal. We tested one randomly drawn high-angle boundary in each of nine conductors, in r²SCAN. Grains about 1.7 times as thick changed the energy by at most 3%. Outside MoSi2, they changed the resistance by 4% in Cu and by under 2% in the rest. In six, 18 Å of each crystal in place of 11, and a finer sum over k-points, each changed the resistance by under 1%. MoSi2's changed by 7% with a longer slab and by 2% with a finer sum. Searches twice as long, from other seeds, changed the energy by at most 1.9% for eight boundaries in elemental metals and eight in compounds, but two of their resistances by 5 and 9%. For one boundary each in CoAl, RhAl, IrAl, NiSi and NiSi2, 22 Å of each crystal in place of 15 changed the resistance by at most 0.4%, though a crystal's potential had strayed by up to 0.5 eV. On 15 ordered grain boundaries in 11 conductors, 25 Å of each crystal in the slab changed the resistance by at most 0.5%. As a second code, SIESTA with TBtrans repeated 21 of our smaller general boundaries and faults in PBEsol, on the same structures and by the same formula. Of those, 9 had guests, and all were drawn at random. Our DFT code's whole resistance differed from SIESTA's by a median 0.9%, and by at most 19%.", "lab_check": "We found no usable measurement of the resistance of a boundary or fault in such a compound. On elemental metals' clean boundaries this method missed its lab check, as in earlier studies, since real polycrystals resisted up to several times as much. These energies haven't been compared with measurements.", "geometry": {"chosen": "At random, from the boundaries with unlike planes on the two sides that fit a small periodic cell, are turned by over 15° and lie over 10° from a symmetric one. Those angles are the ordered crystal's, and not its underlying fcc lattice's. Boundaries whose cell can't have both a centre of inversion and the crystal's composition were passed over. It stands for a general boundary, but isn't a draw from a real film's.", "lower grain": {"plane": "(1 -4 2)", "along_x": "[0 -1 -2]"}, "upper grain": {"plane": "(-1 0 6)", "along_x": "[0 -1 0]"}, "disorientation_deg": 75, "that_smallest_equivalent_rotation's_axis_from_the_boundary's_normal_deg": 90, "largest_strain_of_either_grain_in_the_plane_percent": 0.97, "r²SCAN_lattice_constants_A": [2.812, 2.812, 4.063]}, "doubts": ["Some of these results are doubtful; see the notes after them."], "energy_J_m2": {"r²SCAN": 1.33, "PBEsol": 1.3, "RPBE": 1.16}, "resistance": {"r²SCAN": {"specific_resistance_fOhm_m2": 2.31, "conductance_per_fOhm_m2": 0.2794, "perfect_crystal's_ballistic_conductance_per_fOhm_m2": {"lower grain": 0.856, "upper grain": 0.731}, "percent_of_channels_reflected": {"lower grain": 67.4, "upper grain": 61.8}, "percent_that_must_reflect_for_want_of_a_channel_at_the_same_wavevector_of_this_cell": {"lower grain": 16.0, "upper grain": 1.0}, "change_in_the_resistance_on_every_other_k_point_percent": 0.5}, "PBEsol": {"specific_resistance_fOhm_m2": 2.23, "conductance_per_fOhm_m2": 0.2894, "perfect_crystal's_ballistic_conductance_per_fOhm_m2": {"lower grain": 0.883, "upper grain": 0.759}, "percent_of_channels_reflected": {"lower grain": 67.2, "upper grain": 61.9}, "percent_that_must_reflect_for_want_of_a_channel_at_the_same_wavevector_of_this_cell": {"lower grain": 15.0, "upper grain": 1.0}, "change_in_the_resistance_on_every_other_k_point_percent": 0.9}, "LAK": {"specific_resistance_fOhm_m2": 2.35, "conductance_per_fOhm_m2": 0.2763, "perfect_crystal's_ballistic_conductance_per_fOhm_m2": {"lower grain": 0.844, "upper grain": 0.74}, "percent_of_channels_reflected": {"lower grain": 67.3, "upper grain": 62.7}, "percent_that_must_reflect_for_want_of_a_channel_at_the_same_wavevector_of_this_cell": {"lower grain": 14.0, "upper grain": 1.0}, "change_in_the_resistance_on_every_other_k_point_percent": 0.5}}, "its_range_across_methods_as_percent_of_their_mean": 5.2, "resistivity_that_one_such_boundary_across_a_line_every_10_nm_would_add_uOhm_cm": {"r²SCAN": 23.1, "PBEsol": 22.3, "LAK": 23.5}, "resistance_over_that_of_a_wall_that_scatters_every_electron_at_random": {"r²SCAN": 1.8, "PBEsol": 1.8, "LAK": 1.9}, "copper_by_the_same_methods": {"of": "the mean of six asymmetric high-angle grain boundaries", "specific_resistance_fOhm_m2": {"r²SCAN": 0.185, "PBEsol": 0.184, "LAK": 0.19}, "this_one's_over_that": {"r²SCAN": 12, "PBEsol": 12, "LAK": 12}}, "another_form_of_this_boundary": {"about": "In r²SCAN, the highest form on which one of the searches ended, as the relaxation's mesh ranked them.", "energy_J_m2": 1.35, "specific_resistance_fOhm_m2": 2.06}, "the_boundary": {"about": "In r²SCAN, against the perfect crystal with as many atoms. An atom is disturbed if its dozen or so nearest neighbours lie, as a root mean square, over 0.28 Å from their places on either side, where one of the wrong element counts as missing.", "repeat's_area_A2": 147.7, "excess_volume_A3_per_A2": 0.33, "disturbed_atoms_per_nm2": 39.9, "thickness_of_their_layer_A": 8.1, "change_in_pairs_within_3.41_A_per_nm2": {"Al–Al": 0.7, "Al–Ti": -23.0, "Ti–Ti": 10.8}, "shortest_distances_A": {"Al–Al": {"here": 2.52, "in_the_bulk": 2.81}, "Al–Ti": {"here": 2.57, "in_the_bulk": 2.84}, "Ti–Ti": {"here": 2.58, "in_the_bulk": 2.81}}, "roomiest_hole's_distance_to_its_atoms_A": {"here": 2.22, "in_the_bulk": 1.99}}, "structure": {"repeat_in_the_plane_A": [[8.5173, 0.0, 0.0], [2.866, 17.3446, 0.0]], "lower_crystal": {"fills_the_heights_below_A": -0.162, "vectors_A": [[-3.7944, -5.7815, 0.0], [4.7229, -5.7815, 0.0], [-0.0011, 2.7384, 0.6485]], "atoms_A": [["Ti", -2.361, 1.522, -0.324], ["Al", 0.0, 0.0, 0.0]]}, "atoms_between_A": [["Al", 7.588, 11.576, -0.056], ["Al", 0.0, 0.0, 0.0], ["Al", 3.795, 5.769, 0.056], ["Ti", 9.923, 10.049, 0.295], ["Ti", 5.217, 15.815, 0.3], ["Ti", 6.183, 4.259, 0.353], ["Al", 7.575, 14.298, 0.598], ["Al", 8.536, 2.72, 0.661], ["Al", 3.79, 8.519, 0.665], ["Ti", 9.936, 12.789, 0.921], ["Ti", 6.156, 7.0, 0.974], ["Ti", 2.36, 1.201, 0.988], ["Al", 7.59, 17.033, 1.274], ["Al", 3.765, 11.258, 1.274], ["Al", 8.553, 5.486, 1.306], ["Ti", 9.922, 15.519, 1.597], ["Ti", 6.164, 9.739, 1.606], ["Ti", 2.36, 3.937, 1.71], ["Al", 3.765, 14.01, 1.924], ["Al", 8.516, 8.237, 1.929], ["Al", 4.733, 2.473, 2.003], ["Ti", 6.106, 12.484, 2.215], ["Ti", 7.077, 0.893, 2.315], ["Ti", 2.355, 6.679, 2.342], ["Al", 8.497, 10.971, 2.545], ["Al", 3.773, 16.743, 2.623], ["Al", 4.718, 5.176, 2.652], ["Ti", 7.143, 3.663, 2.87], ["Ti", 2.318, 9.45, 2.89], ["Ti", 6.153, 15.209, 2.896], ["Al", 8.493, 13.718, 3.202], ["Al", 0.938, 2.093, 3.245], ["Al", 4.715, 7.891, 3.268], ["Ti", 3.336, 0.629, 3.479], ["Ti", 7.141, 6.437, 3.507], ["Ti", 2.349, 12.19, 3.547], ["Al", 8.499, 16.412, 3.856], ["Al", 4.69, 10.7, 3.862], ["Al", 0.968, 4.88, 4.022], ["Ti", 10.807, 14.948, 4.173], ["Ti", 7.051, 9.14, 4.263], ["Al", 9.432, 7.682, 4.511], ["Al", 4.662, 13.417, 4.528], ["Ti", 3.3, 3.345, 4.547], ["Al", 5.675, 1.853, 4.561], ["Ti", 7.051, 11.938, 4.725], ["Al", 5.781, 4.637, 5.027], ["Al", 9.41, 10.404, 5.13], ["Al", 4.688, 16.151, 5.133], ["Ti", 3.21, 6.038, 5.187], ["Ti", 7.86, 0.246, 5.245], ["Ti", 8.058, 3.028, 5.386], ["Ti", 3.291, 8.94, 5.404], ["Ti", 6.953, 14.626, 5.625], ["Al", 1.797, 1.441, 5.683], ["Al", 9.424, 13.161, 5.775], ["Al", 5.594, 7.309, 5.88], ["Ti", 4.195, 0.045, 5.947], ["Ti", 7.99, 6.004, 6.105], ["Al", 5.596, 10.195, 6.369], ["Ti", 3.157, 11.701, 6.474], ["Al", 9.212, 15.704, 6.48], ["Ti", 3.211, 14.548, 6.74], ["Al", 5.588, 12.779, 6.997], ["Al", 1.656, 7.32, 7.028], ["Ti", 1.614, 4.209, 7.051], ["Ti", 7.968, 11.495, 7.221], ["Ti", 4.536, 4.282, 7.282], ["Ti", 6.071, 1.477, 7.363], ["Ti", 7.561, 8.668, 7.599], ["Al", 7.309, 4.041, 7.638], ["Al", 10.11, 9.821, 7.644], ["Al", 8.759, 1.605, 7.684], ["Al", 3.323, 1.79, 7.752], ["Ti", 4.092, 8.545, 7.87], ["Ti", 4.788, 16.539, 8.055], ["Ti", 7.472, 16.568, 8.455], ["Ti", 10.479, 16.528, 8.556], ["Al", 6.003, 6.4, 8.629], ["Ti", 10.056, 13.408, 8.702], ["Al", 3.111, 6.148, 8.806], ["Al", 8.701, 6.196, 8.819], ["Ti", 7.299, 13.516, 9.041], ["Ti", 5.887, 10.768, 9.055], ["Ti", 4.353, 13.629, 9.134], ["Al", 3.155, 10.836, 9.402], ["Al", 3.068, 3.605, 9.604], ["Ti", 8.536, 10.75, 9.62], ["Al", 5.855, 3.489, 9.621], ["Al", 8.875, 3.555, 9.692], ["Ti", 1.725, 8.27, 10.068], ["Al", 6.016, 0.853, 10.164], ["Al", 0.401, 0.846, 10.241], ["Al", 3.133, 0.843, 10.245], ["Ti", 7.389, 8.182, 10.391], ["Ti", 4.546, 8.277, 10.404], ["Al", 5.964, 15.474, 10.655], ["Al", 8.846, 15.415, 10.681], ["Al", 3.139, 15.442, 10.741], ["Ti", 4.561, 5.452, 11.023], ["Ti", 1.676, 5.492, 11.095], ["Ti", 7.355, 5.416, 11.149], ["Al", 5.961, 12.675, 11.295], ["Al", 3.014, 12.728, 11.364], ["Al", 8.792, 12.805, 11.404], ["Ti", 7.375, 2.665, 11.827], ["Ti", 4.549, 2.686, 11.851], ["Ti", 1.72, 2.666, 11.865], ["Al", 6.036, 10.044, 11.96], ["Al", 3.074, 10.009, 12.032], ["Al", 8.843, 9.936, 12.141], ["Ti", 10.277, 17.226, 12.359], ["Ti", 7.427, 17.246, 12.389], ["Ti", 4.598, 17.245, 12.496], ["Al", 3.097, 7.335, 12.636], ["Al", 5.953, 7.308, 12.67], ["Al", 8.816, 7.305, 12.675], ["Ti", 4.539, 14.516, 12.935], ["Ti", 7.374, 14.555, 12.988], ["Ti", 10.208, 14.559, 13.088], ["Al", 3.13, 4.567, 13.347], ["Al", 5.943, 4.547, 13.362], ["Al", 8.802, 4.534, 13.364], ["Ti", 4.55, 11.828, 13.656], ["Ti", 7.381, 11.834, 13.671], ["Ti", 10.221, 11.826, 13.674], ["Al", 5.971, 1.737, 14.058], ["Al", 8.788, 1.737, 14.066], ["Al", 3.138, 1.746, 14.067], ["Ti", 4.547, 9.117, 14.28], ["Ti", 7.39, 9.09, 14.328], ["Ti", 1.71, 9.103, 14.393], ["Al", 8.817, 16.374, 14.703], ["Al", 5.987, 16.348, 14.711], ["Al", 3.146, 16.352, 14.711], ["Ti", 1.703, 6.384, 14.918], ["Ti", 7.377, 6.362, 14.942], ["Ti", 4.535, 6.402, 14.978], ["Al", 5.966, 13.658, 15.308], ["Al", 3.136, 13.643, 15.319], ["Al", 8.797, 13.639, 15.331], ["Ti", 4.539, 3.632, 15.591], ["Ti", 7.368, 3.619, 15.612], ["Ti", 1.697, 3.638, 15.615], ["Al", 5.972, 10.915, 15.961], ["Al", 3.129, 10.919, 15.972], ["Al", 8.804, 10.922, 15.984]], "upper_crystal": {"fills_the_heights_above_A": 16.136, "vectors_A": [[-2.8391, 0.0, 0.0], [-0.0269, -17.3446, 0.0], [-0.0044, -2.7334, 0.6555]], "atoms_A": [["Ti", 1.712, 12.757, 17.611], ["Al", 3.129, 10.919, 15.972]]}}, "notes_on_the_results": {"doubts": ["On the relaxation's coarser mesh, r²SCAN's energy is 4% higher.", "In r²SCAN another form, within 0.02 J/m² of this one, resists 11% less.", "Moments lower the cell by 0.80 eV in r²SCAN (with up to 1.0 μB). Not every method gains by them, so they may be a functional's error. The energy takes that state, unrelaxed, but the structure and the resistance are those of the higher state without spin.", "In r²SCAN, for the cell, the program warned of lost moment."]}, "run_times": ["r²SCAN relaxation of the bulk, in our DFT code (2 atoms): 8 s on one H100.", "r²SCAN relaxation of the two strained crystals, in our DFT code (2 atoms): 109 s on 16 vCPUs (Intel Xeon 6975P-C).", "search for the boundary's low forms, on the learned potentials NEP89, PET-MAD-XS and PET-MAD, 5 runs: 6,735 to 6,795 s each on 32 vCPUs (AMD EPYC, Intel Xeon).", "anneals by molecular dynamics, and relaxations with a learned potential, and not DFT, 3 runs (288 to 300 atoms): 504 to 576 s each on one shared H100.", "r²SCAN relaxation of a form of the boundary, in our DFT code, 20 runs (288 to 300 atoms): 14 to 29 s each on one H100.", "r²SCAN single points of the grains' perfect crystals, in our DFT code, 2 runs (2 atoms): 7 to 15 s each on one H100.", "r²SCAN single point of the bicrystal, in our DFT code, 2 runs (288 to 300 atoms): 1,207 to 1,288 s each on one H100.", "PBEsol relaxation of the bulk, in our DFT code (2 atoms): 12 s on one H100.", "PBEsol single point of the bicrystal, in our DFT code (288 atoms): 59 s on one H100.", "PBEsol single points of the grains' perfect crystals, in our DFT code (2 atoms): 42 s on 16 vCPUs (Intel Xeon).", "RPBE relaxation of the bulk, in our DFT code (2 atoms): 11 s on one H100.", "RPBE single point of the bicrystal, in our DFT code (288 atoms): 114 s on one H100.", "RPBE single points of the grains' perfect crystals, in our DFT code (2 atoms): 34 s on 16 vCPUs (AMD EPYC).", "r²SCAN transmission in our DFT code, 2 runs (423 to 429 atoms): 309 to 312 s each on one H100.", "PBEsol transmission in our DFT code (423 atoms): 229 s on one H100.", "LAK transmission in our DFT code (423 atoms): 801 s on one H100."]}